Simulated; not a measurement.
{"material": "amorphous Co₆₅Zr₁₅Fe₁₄B₆", "nominal_atomic_percent": {"B": 6.0, "Co": 65.0, "Fe": 14.0, "Zr": 15.0}, "how_its_cells_were_made": "The learned potential PET-OMat-S 1.0 cooled 4 melts of about 100 atoms (starting temperature 3100 to 3600 K) at 85 to 98 K/ps, with its pressure corrected to DFT's, to 45% of their starting temperature, and then to 300 K in a few ps. VASP, in r²SCAN at one k-point, with collinear spin from a ferromagnetic start, then relaxed each glass's atoms and volume at 0 K. So fast a quench leaves more disorder than a real glass has, and the composition may really crystallise or unmix.", "cell": "Number 3 of 4. One cell's values scatter about the glass's.", "atoms_in_the_cell": {"B": 6, "Co": 64, "Fe": 14, "Zr": 15}, "structure": {"method": "A learned potential's quench, relaxed in r²SCAN by VASP.", "cubic_cell_side_angstrom": 10.71, "positions_angstrom": {"B": [[6.63, 7.42, 6.51], [0.13, 1.55, 2.99], [5.28, 9.0, 1.76], [0.15, 9.23, 10.19], [7.48, 4.58, 4.45], [10.57, 7.89, 9.1]], "Co": [[10.23, 5.53, 6.83], [7.93, 6.62, 4.94], [6.92, 5.79, 2.97], [6.47, 10.66, 2.16], [9.2, 2.07, 4.11], [4.12, 7.55, 2.74], [1.52, 5.39, 0.36], [9.08, 6.44, 9.2], [7.7, 4.58, 9.89], [0.07, 6.91, 4.94], [10.55, 7.27, 0.5], [0.35, 9.3, 5.69], [4.54, 5.24, 2.85], [10.25, 1.74, 8.09], [1.36, 4.76, 5.51], [2.16, 1.48, 2.94], [3.81, 1.53, 6.62], [3.93, 0.19, 8.48], [2.11, 7.73, 1.49], [6.04, 9.8, 9.18], [9.17, 8.62, 4.25], [6.11, 3.46, 3.21], [6.53, 2.49, 9.8], [5.45, 7.14, 4.69], [6.76, 8.92, 0.42], [9.6, 4.09, 8.56], [2.0, 10.21, 9.6], [10.5, 0.61, 10.21], [8.08, 10.63, 3.69], [10.53, 10.53, 3.77], [1.15, 3.75, 7.57], [2.61, 3.61, 1.64], [7.13, 8.98, 5.2], [4.77, 6.38, 7.04], [8.96, 2.48, 10.32], [4.62, 3.21, 0.59], [3.3, 6.14, 5.01], [8.07, 6.65, 0.69], [7.22, 9.5, 7.37], [5.81, 6.91, 1.24], [9.96, 4.94, 0.19], [3.41, 6.26, 9.11], [5.57, 4.84, 5.15], [8.33, 0.41, 8.71], [2.15, 10.04, 7.03], [2.8, 4.01, 9.63], [4.08, 8.29, 0.29], [1.78, 7.86, 9.87], [0.03, 9.87, 8.18], [9.17, 1.19, 1.81], [6.26, 4.7, 0.9], [0.65, 3.35, 3.8], [4.3, 2.42, 8.87], [6.12, 1.03, 7.73], [7.71, 0.4, 0.11], [3.66, 10.21, 2.32], [7.95, 2.58, 7.88], [0.34, 8.22, 2.95], [6.77, 2.14, 1.42], [3.53, 0.43, 4.61], [4.48, 1.77, 2.5], [1.9, 1.58, 8.42], [9.91, 3.15, 6.22], [7.57, 2.99, 5.52]], "Fe": [[0.41, 2.75, 1.39], [9.57, 4.83, 4.59], [0.62, 3.15, 9.84], [7.04, 8.15, 2.9], [9.26, 6.64, 2.74], [5.21, 4.57, 9.22], [3.37, 4.45, 7.18], [3.77, 8.6, 8.78], [0.67, 5.79, 8.97], [8.69, 8.9, 9.58], [2.46, 1.77, 0.08], [5.5, 3.21, 6.92], [3.81, 5.78, 0.65], [5.25, 9.49, 3.85]], "Zr": [[9.12, 9.29, 1.54], [2.44, 8.77, 4.28], [9.16, 7.9, 6.97], [4.76, 9.2, 6.47], [6.03, 1.19, 4.8], [1.87, 7.26, 7.06], [1.25, 10.32, 1.48], [3.47, 3.35, 4.44], [7.52, 5.13, 7.1], [8.93, 0.35, 6.11], [1.18, 1.4, 5.59], [6.28, 7.17, 9.13], [4.82, 0.39, 0.17], [8.7, 3.87, 2.13], [1.44, 5.67, 2.93]]}}, "density": {"method": "The volume that VASP's r²SCAN gave after the learned potential's quench.", "known_error": "Against 31 measured amorphous metals it was 3% high on average, and its root-mean-square error in a change was 9%.", "g_per_cm3": 8.09}}